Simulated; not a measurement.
{"formula": "BaLa2ScO5", "space_group": "Immm", "property": "electric field gradients and quadrupole couplings", "method": {"name": "r²SCAN", "program": "dft", "known_error": "In our tests on 74 crystals, none a known magnet or with a U, 83 quadrupole couplings lay typically 10% from the measured ones, but small ones can be far off, and in four salts with nearly degenerate d orbitals Fe's Mössbauer splittings were mostly 1.6 to 3 times too large."}, "notes": ["The gradients are for atoms at rest. Vzz is the tensor's principal value of largest size. A coupling is the size of eQVzz/h, for the isotope's tabulated quadrupole moment Q (Stone, IAEA, INDC(NDS)-0833, 2021). A site's number counts its element's sites in the structure's order.", "The gradients are those of the magnetic state, whose order, uneven filling of the orbitals or slight distortion can give a site a gradient or an asymmetry that the structure's symmetry forbids. Where it makes a site's atoms differ, the largest is given. An NQR line leaves out the hyperfine field of that order, which would split it.", "The remaining notes are on the crystal's structure and ground state.", "Without a U, r²SCAN can turn an insulating oxide or halide with moments into a metal.", "r²SCAN can give a metal moments that are too large, or that the real one lacks, and can choose the wrong order."], "caution": "Some of these results are doubtful; see the notes after them.", "values": {"sites": {"Ba": {"Vzz_1e21_V_per_m2": 10.2, "asymmetry": 0.27, "isotope": "137Ba", "quadrupole_coupling_size_MHz": 58.2, "highest_NQR_line_MHz": 29.5}, "La": {"Vzz_1e21_V_per_m2": -12.6, "asymmetry": 0.62, "isotope": "139La", "quadrupole_coupling_size_MHz": 62.5, "highest_NQR_line_MHz": 12.9}, "Sc": {"Vzz_1e21_V_per_m2": -4.44, "asymmetry": 0.71, "Vzz_axis": "along a (towards a neighbouring O)", "isotope": "45Sc", "quadrupole_coupling_size_MHz": 23.6, "highest_NQR_line_MHz": 4.79}, "O1": {"Vzz_1e21_V_per_m2": -2.43, "asymmetry": 0.16, "isotope": "17O", "quadrupole_coupling_size_MHz": 1.5, "highest_NQR_line_MHz": 0.449}, "O2": {"Vzz_1e21_V_per_m2": -1.91, "asymmetry": 0.17, "isotope": "17O", "quadrupole_coupling_size_MHz": 1.18, "highest_NQR_line_MHz": 0.352}}}, "structure": {"cell": {"a": 4.046, "b": 6.094, "c": 11.81}, "sites": [["Ba", "2a", 0, 0, 0], ["La", "4j", 0.5, 0, 0.2842], ["Sc", "2c", 0.5, 0.5, 0], ["O", "2d", 0.5, 0, 0.5], ["O", "8l", 0, 0.2325, 0.3634]], "relaxed_in": "r²SCAN", "starting_structure": "a calculated one from the Alexandria database"}, "ground_state": {"method": "r²SCAN", "program": "dft", "energy_above_hull_meV_per_atom": 58, "magnetic_order": "ferromagnetic", "kind_of_order_is_decided_in_this_method": false}, "notes_on_the_results": {"notes": ["At Ba, La, O1 and O2, a coarser mesh of k-points may change the gradient by up to a quarter, or by 0.04 × 10²¹ V/m² where it is small.", "The remaining notes are on the crystal's structure and ground state.", "The magnetic order is undecided, since no order with opposed spins was tried."]}, "run_times": {"this_property": ["r²SCAN single point with electric field gradients, 2 runs (9 atoms, spin-polarised): 43 s (1,280 k-points) and 72 s (2,880 k-points) on 16 vCPUs."]}}